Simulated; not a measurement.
{"formula": "AlSnBrCl4", "space_group": "C2/m", "property": "Mössbauer parameters", "of": {"nucleus": "119Sn"}, "method": {"name": "r²SCAN+rVV10", "program": "dft", "known_error": "In our tests its isomer shifts missed 27 measured ones by 0.12 mm/s on average, and its splittings were typically a quarter off, and too large for tin(II)."}, "notes": ["The parameters are for atoms at rest. Velocities are for the γ ray of 23.87 keV. The splitting has the sign of eQVzz, for the excited level's tabulated quadrupole moment Q of −132 mb (Stone, IAEA, INDC(NDS)-0833, 2021).", "The isomer shift is against CaSnO₃ or SnO₂, from the density at the nucleus by a straight line that is fitted to the measured shifts of 27 sites. How well it ranks similar crystals hasn't been tested.", "Spin–orbit coupling is left out, which can move the gradients at and beside Sn. In our tests it moved some heavy elements' by next to nothing, and Bi's in Bi₂Se₃ by over half.", "Where the asymmetry is near 1, the signs and Vzz's axis say little.", "The remaining notes are on the crystal's structure and ground state.", "The gap of a halide in r²SCAN+rVV10 is typically 25 to 35% too narrow, by our tests."], "structure": {"cell": {"a": 11.639, "b": 9.03, "c": 9.526, "beta": 114.49}, "sites": [["Al", "4i", 0.1404, 0, 0.3371], ["Sn", "4i", 0.4381, 0, 0.7635], ["Br", "4i", 0.3317, 0, 0.9689], ["Cl", "4i", 0.1589, 0, 0.571], ["Cl", "4i", 0.3286, 0, 0.3531], ["Cl", "8j", 0.0284, 0.1843, 0.2075]], "relaxed_in": "r²SCAN+rVV10", "starting_structure": "a calculated one from the Alexandria database"}, "values": {"sites": {"Sn": {"isomer_shift_mm_per_s": 4.08, "quadrupole_splitting_mm_per_s": 1.21, "Vzz_1e21_V_per_m2": -13.2, "asymmetry": 0.81, "Vzz_axis": "along c"}}}, "ground_state": {"method": "r²SCAN+rVV10", "program": "dft", "energy_above_hull_meV_per_atom": 44, "magnetic_order": "none"}, "notes_on_the_results": {"notes": ["By Löwdin's projections, Sn's valence shell holds 1.93 s and 1.36 p electrons, of which the p orbital along the axis of Vzz holds 0.53 electrons, and the two across it 0.42 each on average. These counts move charge from anions to cations, so they compare only between sites with like neighbours, and to about 0.03 electron. In our tests an imbalance of under 0.2 electron followed the gradient poorly. In a few test crystals an s electron was worth about +3.6 mm/s of shift, and a p electron −0.4."]}, "run_times": {"this_property": ["r²SCAN+rVV10 single point with electric field gradients (14 atoms, 100 k-points): 7 s on 16 vCPUs (AMD EPYC).", "r²SCAN+rVV10 single point (14 atoms, 100 k-points): 18 s on 16 vCPUs (Intel Xeon).", "Together these used 6.7 vCPU-minutes."]}}